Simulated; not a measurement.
{"material": "amorphous SiO₂/largely crystalline HfO₂ with an oxide layer of 75% Sn and 25% Ca", "family": "dipole layers between amorphous silica and largely crystalline hafnia", "design": {"dopant": "Ca", "codopant": "Sn", "share": 75}, "added_cations_1e14_per_cm2": {"Ca": 1.81, "Sn": 5.44}, "method": "Learned potentials made this structure. NEP89 quenched the two films, and PET-MAD relaxed them, and then, with every mass set to 25 u, melted the middle of the stack at 5000 K, held it at 3200 K for 4.5 ps, cooled it to 1400 K in 9 ps and then to 100 K, and relaxed it. r²SCAN at 500 eV (PAW, Γ point, dipole correction) then relaxed it for up to 12 steps, towards 0.12 eV/Å. Atoms tagged 0 stayed where the potentials put them, and those tagged 2 moved as one body. The undoped stacks' and crystalline oxides' values were calculated beforehand in the DFT code, with the same PAW files. A threshold shift is the vacuum step of a blank, which is the same stack with a layer of HfO₂, less this stack's.", "check_against_measurements": "This method missed its check: for six elements, differences between mean shifts were 0.32 V off, where 0.25 was allowed and predicting no change gives 0.44. That supports a large change's direction, and not its size. The other quantities are unchecked. No measured shift was compared for Ca. No measured shift was compared for Sn.", "limits": "There is no silicon channel, gate metal or fixed charge, and the layer was put at the interface by hand. The potentials have no explicit long-range electrostatics. PET-MAD's energies favour large dipoles more than r²SCAN's do, so it probably exaggerates differences between layers. The slab's free faces can set its gap. The melt's height is fixed by an assumed volume for each oxide, which the added thickness mostly repeats.", "note": "This is one small glass. Its step scatters from glass to glass by 0.6 to 1.2 V, depending on the layer, so only the mean of many is a prediction. A state's shares are as the DFT code divides it among the atoms, and another division would give other shares.", "zero_of_the_shifts": "The blank only adds HfO₂ to HfO₂, which should shift nothing, yet its vacuum step lies 0.26 ± 0.05 V from that of the stack with no layer, for an unknown cause. So the zero of these shifts is unsure by about that much, and those from the blank were mostly more negative than the measured ones. This layer's mean shift is negative from the blank and positive from the stack with no layer, so the calculation doesn't show which way it moves a threshold.", "threshold_shift_of_all_cells_V": {"mean": -0.205, "standard_error": 0.081, "cells": 120, "mean_from_the_stack_with_no_layer": 0.043}, "r2SCAN": {"vacuum_step_hafnia_less_silica_eV": -1.834, "slab_gap_eV": 2.794, "highest_filled_state_shares": {"O": 0.94, "Si": 0.03, "Hf": 0.0, "Sn": 0.0, "Ca": 0.02}, "lowest_empty_state_shares": {"O": 0.59, "Si": 0.04, "Hf": 0.04, "Sn": 0.31, "Ca": 0.02}, "threshold_shift_V": -0.09, "largest_force_left_eV_per_angstrom": 0.73, "dopants": {"Ca": {"effective_coordination_number": 3.99, "oxygen_bond_angstrom": 2.384, "share_of_its_oxygens_on_Si": 0.5, "share_of_its_oxygens_on_Hf": 0.3}, "Sn": {"effective_coordination_number": 5.15, "oxygen_bond_angstrom": 2.043, "share_of_its_oxygens_on_Si": 0.48, "share_of_its_oxygens_on_Hf": 0.39}}, "Si_O_Si_bridges": 41, "oxygens_on_one_Si": 14, "O_O_bonds": 0}, "structure_from_the_learned_potentials": {"cell_angstrom": [10.5, 10.5, 29.0], "elements": "O O O O O Si O Si O O O O Si O Si O Si O Si O O O O Si O Si Si Si O Si O O O Si O Si Si O Si Si O O Si O O Si O Si O O O O O O O Si Si O O O O Si O O O O O O Si O O Si O O O O Hf O Hf Hf Hf Hf O O O O O O O Hf O O O O O O Hf O Hf Hf O O O O O O Hf O O O O Hf O Hf O O O Hf O Hf O O O O Hf O O O O O Hf Hf Hf O O Hf Hf O O Hf O Hf Hf Hf O Sn O O O Sn O Sn Ca O O Sn Sn O O O O Sn O Ca O O", "tags": "1110100010101001100111111110100100011111110100100011001110100000010000101121112222212122212111212212111121221121212122222211221222121111121121121111111111111111111111", "positions_angstrom": [[4.513, 1.394, 10.738], [2.411, 7.789, 9.971], [7.504, 5.102, 12.032], [7.817, 4.798, 8.069], [1.518, 5.044, 10.995], [1.522, 1.25, 6.318], [5.402, 3.393, 7.812], [4.64, 0.647, 6.449], [7.959, 2.495, 11.272], [2.52, 8.545, 5.498], [3.99, 4.628, 9.887], [1.077, 5.396, 6.799], [4.523, 0.236, 9.553], [9.558, 6.74, 8.03], [8.636, 4.002, 6.913], [9.404, 1.12, 9.498], [3.988, 8.289, 15.68], [3.071, 0.876, 6.204], [10.462, 2.067, 8.672], [0.635, 8.119, 18.289], [0.18, 0.914, 14.543], [7.779, 6.748, 9.986], [4.889, 2.091, 13.513], [2.896, 6.05, 13.901], [9.597, 0.672, 12.242], [9.434, 0.102, 13.792], [6.403, 9.4, 11.453], [1.106, 8.886, 6.216], [6.853, 7.892, 11.964], [4.436, 5.568, 5.817], [0.708, 10.421, 5.755], [0.65, 2.879, 9.918], [4.964, 9.688, 5.816], [10.241, 6.297, 6.611], [1.336, 2.779, 5.713], [8.259, 3.675, 12.384], [3.11, 4.672, 11.25], [7.392, 3.064, 17.783], [3.873, 1.786, 12.203], [8.662, 1.028, 10.965], [3.465, 5.811, 12.354], [9.641, 5.014, 9.956], [2.011, 4.146, 6.345], [1.58, 9.058, 14.634], [1.316, 8.785, 7.842], [4.153, 4.334, 8.297], [2.767, 0.755, 12.769], [5.995, 3.208, 6.288], [0.04, 7.7, 5.833], [4.352, 5.691, 7.438], [1.275, 6.401, 13.72], [5.707, 10.074, 12.733], [7.597, 3.036, 6.182], [9.241, 5.176, 5.943], [2.998, 10.265, 9.329], [0.183, 4.141, 10.786], [7.858, 6.658, 11.616], [9.753, 3.099, 7.654], [7.645, 10.284, 10.885], [5.626, 4.54, 5.423], [3.855, 8.33, 7.737], [4.02, 8.399, 6.107], [4.667, 7.1, 5.371], [5.421, 1.825, 5.684], [1.115, 1.322, 7.863], [5.373, 9.482, 10.187], [2.792, 3.655, 7.698], [5.012, 0.698, 8.034], [2.661, 8.774, 8.759], [3.067, 4.83, 5.303], [3.148, 3.232, 11.965], [8.626, 5.834, 8.999], [4.232, 9.873, 15.129], [5.652, 8.439, 19.405], [2.302, 2.116, 23.696], [0.615, 5.537, 18.126], [4.064, 9.694, 19.635], [7.689, 5.616, 17.855], [7.551, 8.513, 23.269], [2.3, 5.927, 22.173], [0.551, 8.514, 23.271], [0.551, 3.263, 23.271], [7.552, 7.04, 21.881], [9.293, 0.463, 20.04], [0.55, 9.765, 21.686], [4.204, 0.483, 18.1], [0.552, 1.792, 21.881], [5.802, 7.368, 23.695], [0.552, 4.515, 21.688], [6.009, 6.924, 18.084], [9.299, 9.807, 23.642], [4.098, 5.879, 18.119], [5.92, 5.691, 19.944], [5.738, 1.734, 16.001], [9.3, 2.116, 23.694], [9.262, 3.146, 19.572], [4.052, 8.513, 23.272], [7.55, 1.79, 21.88], [5.857, 1.698, 18.242], [5.8, 5.927, 22.173], [7.487, 0.491, 18.069], [2.667, 2.225, 15.591], [1.952, 0.166, 16.757], [9.226, 5.253, 14.949], [2.301, 7.366, 23.697], [7.707, 8.115, 18.04], [5.8, 0.678, 22.17], [9.301, 7.366, 23.696], [5.851, 0.424, 20.059], [9.284, 8.383, 19.907], [4.049, 4.513, 21.69], [0.369, 9.699, 19.6], [7.55, 9.764, 21.685], [2.291, 6.815, 18.42], [4.049, 9.763, 21.688], [2.744, 8.007, 16.744], [2.298, 9.808, 23.645], [2.3, 0.678, 22.171], [0.551, 7.041, 21.882], [9.301, 0.678, 22.17], [5.801, 2.117, 23.696], [5.8, 4.559, 23.647], [2.506, 3.121, 19.602], [9.236, 5.669, 20.003], [7.551, 3.262, 23.271], [4.051, 1.791, 21.882], [2.329, 5.574, 20.074], [4.051, 7.039, 21.885], [7.549, 4.514, 21.688], [2.298, 4.558, 23.648], [7.556, 4.32, 19.504], [9.301, 5.927, 22.172], [7.558, 9.559, 19.516], [10.126, 10.377, 17.74], [5.928, 4.596, 15.628], [2.532, 1.735, 17.949], [4.131, 4.362, 19.524], [9.3, 4.556, 23.644], [2.165, 0.396, 19.814], [9.209, 1.773, 17.994], [5.801, 9.808, 23.644], [0.64, 4.088, 19.535], [9.353, 6.952, 18.384], [4.051, 3.262, 23.272], [9.353, 6.885, 12.258], [5.976, 0.523, 14.424], [3.775, 7.296, 14.412], [3.036, 4.711, 14.801], [7.899, 3.168, 13.848], [4.4, 3.32, 15.479], [4.148, 3.11, 17.632], [9.851, 7.038, 14.284], [1.124, 7.41, 11.544], [9.32, 2.793, 16.237], [0.666, 2.511, 18.085], [7.799, 3.979, 15.744], [2.298, 0.401, 14.673], [7.966, 0.414, 14.461], [9.956, 3.839, 12.237], [9.579, 8.986, 13.817], [5.778, 3.13, 19.722], [0.729, 9.115, 16.453], [9.928, 7.587, 16.211], [0.381, 3.306, 14.738], [5.322, 7.872, 16.486], [2.695, 8.275, 19.675]]}, "structure_after_r2SCAN": {"cell_angstrom": [10.5, 10.5, 29.0], "elements": "O O O O O Si O Si O O O O Si O Si O Si O Si O O O O Si O Si Si Si O Si O O O Si O Si Si O Si Si O O Si O O Si O Si O O O O O O O Si Si O O O O Si O O O O O O Si O O Si O O O O Hf O Hf Hf Hf Hf O O O O O O O Hf O O O O O O Hf O Hf Hf O O O O O O Hf O O O O Hf O Hf O O O Hf O Hf O O O O Hf O O O O O Hf Hf Hf O O Hf Hf O O Hf O Hf Hf Hf O Sn O O O Sn O Sn Ca O O Sn Sn O O O O Sn O Ca O O", "tags": "1110100010101001100111111110100100011111110100100011001110100000010000101121112222212122212111212212111121221121212122222211221222121111121121121111111111111111111111", "positions_angstrom": [[4.565, 1.489, 10.586], [2.408, 7.925, 10.073], [7.486, 5.068, 11.948], [7.817, 4.798, 8.069], [1.529, 5.055, 10.968], [1.522, 1.25, 6.318], [5.402, 3.393, 7.812], [4.64, 0.647, 6.449], [7.953, 2.428, 11.072], [2.52, 8.545, 5.498], [4.019, 4.623, 9.872], [1.077, 5.396, 6.799], [4.532, 0.245, 9.513], [9.558, 6.74, 8.03], [8.636, 4.002, 6.913], [9.378, 1.036, 9.291], [4.672, 8.432, 15.329], [3.071, 0.876, 6.204], [10.462, 2.067, 8.672], [1.021, 8.366, 17.448], [0.372, 0.746, 14.341], [7.708, 6.742, 9.924], [5.046, 2.296, 13.239], [3.089, 6.188, 13.752], [9.808, 0.788, 11.935], [9.714, 0.086, 13.391], [6.503, 9.412, 11.322], [1.106, 8.886, 6.216], [6.834, 7.907, 11.92], [4.436, 5.568, 5.817], [0.708, 10.421, 5.755], [0.596, 2.844, 9.95], [4.964, 9.688, 5.816], [10.241, 6.297, 6.611], [1.336, 2.779, 5.713], [8.247, 3.619, 12.18], [3.097, 4.711, 11.196], [7.733, 3.297, 17.356], [3.956, 1.882, 12.038], [8.705, 0.997, 10.753], [3.639, 5.81, 12.256], [9.606, 4.986, 9.936], [2.011, 4.146, 6.345], [2.069, 9.092, 14.428], [1.316, 8.785, 7.842], [4.153, 4.334, 8.297], [2.991, 0.721, 12.637], [5.995, 3.208, 6.288], [0.04, 7.7, 5.833], [4.352, 5.691, 7.438], [1.485, 6.58, 13.563], [5.923, 10.339, 12.496], [7.597, 3.036, 6.182], [9.241, 5.176, 5.943], [3.004, 10.287, 9.31], [0.198, 4.181, 10.758], [7.81, 6.646, 11.539], [9.753, 3.099, 7.654], [7.837, 10.15, 10.765], [5.626, 4.54, 5.423], [3.855, 8.33, 7.737], [4.02, 8.399, 6.107], [4.667, 7.1, 5.371], [5.421, 1.825, 5.684], [1.115, 1.322, 7.863], [5.42, 9.506, 10.11], [2.792, 3.655, 7.698], [5.012, 0.698, 8.034], [2.661, 8.774, 8.759], [3.067, 4.83, 5.303], [3.086, 3.25, 11.901], [8.626, 5.834, 8.999], [4.811, 10.024, 14.83], [5.936, 8.615, 18.813], [2.693, 2.372, 23.109], [1.018, 5.809, 17.499], [4.402, 9.831, 19.008], [8.06, 5.826, 17.301], [7.943, 8.77, 22.682], [2.692, 6.184, 21.586], [0.943, 8.771, 22.684], [0.943, 3.52, 22.684], [7.943, 7.297, 21.294], [9.691, 0.688, 19.49], [0.942, 10.022, 21.1], [4.532, 0.727, 17.572], [0.944, 2.048, 21.294], [6.194, 7.625, 23.108], [0.943, 4.771, 21.101], [6.383, 7.114, 17.521], [9.691, 10.064, 23.055], [4.478, 6.072, 17.582], [6.31, 5.924, 19.392], [6.114, 2.026, 15.626], [9.692, 2.372, 23.108], [9.648, 3.394, 19.066], [4.444, 8.77, 22.685], [7.942, 2.047, 21.294], [6.172, 1.914, 17.815], [6.192, 6.183, 21.586], [7.812, 0.75, 17.559], [3.051, 2.28, 15.286], [2.13, 0.285, 16.496], [9.472, 5.236, 14.653], [2.692, 7.623, 23.11], [8.065, 8.322, 17.655], [6.192, 0.934, 21.583], [9.693, 7.623, 23.109], [6.2, 0.604, 19.49], [9.809, 8.592, 19.336], [4.441, 4.77, 21.103], [0.88, 9.83, 18.979], [7.942, 10.021, 21.098], [2.673, 7.13, 17.85], [4.441, 10.02, 21.101], [3.792, 8.419, 16.702], [2.69, 10.065, 23.058], [2.692, 0.935, 21.584], [0.943, 7.298, 21.295], [9.693, 0.935, 21.583], [6.192, 2.374, 23.109], [6.192, 4.815, 23.06], [2.788, 3.399, 19.112], [9.657, 5.894, 19.417], [7.942, 3.519, 22.684], [4.443, 2.047, 21.295], [2.699, 5.882, 19.48], [4.442, 7.296, 21.298], [7.94, 4.77, 21.101], [2.69, 4.814, 23.061], [7.926, 4.578, 19.003], [9.693, 6.184, 21.585], [8.025, 9.837, 18.98], [10.264, 10.55, 17.284], [6.178, 4.819, 15.234], [2.833, 1.951, 17.563], [4.476, 4.603, 18.981], [9.692, 4.813, 23.057], [2.54, 0.709, 19.3], [9.541, 1.993, 17.548], [6.193, 10.065, 23.057], [0.98, 4.392, 18.962], [9.745, 7.194, 17.818], [4.443, 3.519, 22.685], [9.332, 6.876, 12.09], [6.461, 0.935, 14.013], [4.053, 7.392, 14.232], [3.144, 4.867, 14.708], [7.753, 2.992, 13.583], [4.678, 3.535, 15.123], [4.472, 3.327, 17.218], [10.01, 7.0, 13.949], [1.501, 8.374, 11.907], [9.504, 2.763, 15.697], [0.998, 2.846, 17.406], [7.994, 4.039, 15.388], [2.956, 0.351, 14.594], [8.275, 0.194, 14.116], [9.915, 3.812, 12.164], [10.149, 9.023, 13.268], [6.132, 3.372, 19.258], [0.593, 9.589, 15.754], [9.889, 7.915, 15.68], [0.876, 3.456, 14.779], [6.12, 7.93, 15.741], [2.759, 8.624, 19.207]]}, "run_times": ["melt and quench of 2 cells with the learned potential PET-MAD, 64 runs (166 atoms): 2,030 to 5,473 s each on 4 vCPUs (AMD EPYC, Intel Xeon).", "r²SCAN relaxation, 126 runs (166 atoms): 122 to 878 s each on 16 vCPUs (AMD EPYC, Intel Xeon).", "HSE06 single point, 4 runs (166 atoms): 543 to 712 s each on 16 vCPUs (AMD EPYC, Intel Xeon)."]}